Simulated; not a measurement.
{"formula": "ZnInSnSe4", "space_group": "Imma", "property": "optical response and colour of a metal", "method": {"name": "r²SCAN+rVV10", "program": "dft", "known_error": "In our tests on 21 metals, its reflectance near 633 nm missed the measured one by 4 percentage points in the median, but by 19 to 28 in copper, TiN and AuAl₂, and in an earlier test by 38 in VN."}, "notes": ["The spectrum is that of independent particles, without local fields or spin–orbit coupling. The free electrons' damping isn't calculated, but taken as 0.1 eV. The transitions between bands are smeared by 0.1 eV, and their lifetimes, which would smooth peaks and dips, are left out.", "A reflectance is a flat surface's at normal incidence, and the colour is that of its mirror reflection in daylight. They and ε are means over polarisations. The film is free-standing and has that mean ε, and the sunlight is AM1.5G. The sphere is far smaller than the wavelength, and a value for a range is a mean over photon energy.", "The lowest plasmon is taken as the first energy at which ε₁ rises through zero with an ε₂ under 2, or under 5 if that zero is sharp. The strongest peak of energy loss can lie far higher."], "values": {"unscreened_plasma_energy_of_free_electrons_eV": 2.67, "least_unscreened_plasma_energy_over_polarisations_eV": 2.36, "polarisation_of_plasmon_and_onset": "along b", "lowest_plasmon_eV": 0.99, "interband_onset_eV": null, "width_of_clear_window_above_plasmon_eV": 0.33, "reflectance_percent": {"450 nm": 33, "550 nm": 29, "633 nm": 27, "650 nm": 26}, "permittivity_at_633_nm": {"ε1": 9.4, "ε2": 2.3}, "interband_ε2": {"0.5 eV": 0.48, "0.75 eV": 0.34, "1 eV": 1.2, "1.25 eV": 1.3, "1.5 eV": 1.5, "2 eV": 2.3, "3 eV": 8.0, "5 eV": 12}, "colour_CIELAB": {"L*": 61, "a*": 0, "b*": -6, "C*": 6}, "sunlight_absorbed_by_an_opaque_piece_percent": 71, "daylight_through_a_10_nm_film_percent": 60, "width_of_hyperbolic_range_eV": 0.09, "absorption_of_a_small_sphere_in_water_um2_per_um3": {"400 to 700 nm": 5.2, "700 to 1350 nm": 3.3}, "mean_interband_ε2_from_800_to_2500_nm": 0.99}, "structure": {"cell": {"a": 7.784, "b": 7.965, "c": 11.342}, "sites": [["Zn", "4e", 0, 0.25, 0.6271], ["In", "4a", 0, 0, 0], ["Sn", "4c", 0.25, 0.25, 0.25], ["Se", "8h", 0, 0.0024, 0.7561], ["Se", "8i", 0.2433, 0.25, 0.0024]], "relaxed_in": "r²SCAN+rVV10", "starting_structure": "a calculated one from the Alexandria database"}, "ground_state": {"method": "r²SCAN+rVV10", "program": "dft", "energy_above_hull_meV_per_atom": 82, "magnetic_order": "none"}, "notes_on_the_results": {"notes": ["The free electrons' plasma energy is 2.67 eV (2.4 along a, 3.1 along b and 2.5 along c). The plasmon is given for light polarised along b, where the crystal conducts best. With the transitions between bands, the lowest plasmon lies at 0.99 eV, where that polarisation's ε₁ rises through zero and ε₂, with the free electrons' part, is 1.6. By axis, the lowest plasmons are: 0.75 eV along a, 0.99 eV along b and 0.77 eV along c.", "Up to 8 eV, the mean ε₂ of the transitions between bands has a local peak of 13 at 4.2 eV. For light polarised along b, the ε₂ of the transitions between bands is already over 1 at 0.3 eV, the lowest energy that is looked at, so no onset is given. But it falls under 1 higher up. Counting only energies below 5 eV, it stays there longest from 0.44 eV, and that stretch ends at 1.33 eV. It stays under 1 from the plasmon up to 1.33 eV, which is a clear window of 0.33 eV.", "Between 0.5 and 5 eV, a small sphere of it in water absorbs with its most prominent peak at 0.67 eV, where its cross-section for each volume is 21 μm² per μm³ and ε is −2.8 + 1.9i for the polarisation that absorbs most. By 5 eV that cross-section has risen further, to 35. The sphere's plasmon needs ε₁ near −3.5 and a small ε₂.", "From 0.80 eV to 0.89 eV the crystal is hyperbolic: ε₁ is negative for one polarisation and positive for another, and in both larger in size than ε₂. The loss matters least at 0.83 eV, where ε is 2.1 + 1.1i along a, −4.0 + 2.2i along b and 1.9 + 2.0i along c. Its lower end is set by the positive ε₁, and just beyond it ε is 1.1 + 1.2i along a. Its upper end is set by the negative ε₁, and just beyond it ε is −2.0 + 2.0i along b."]}, "run_times": {"this_property": ["r²SCAN+rVV10 single point with independent-particle optics (14 atoms, 192 k-points, 96-point k-mesh for the optics, 203 bands, k·p interpolation between the k-points): 44 s on 16 vCPUs (AMD EPYC)."]}}